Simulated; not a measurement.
{"formula": "Rb2HfBr2F4", "space_group": "I4/mmm", "property": "electric field gradients and quadrupole couplings", "method": {"name": "r²SCAN+rVV10", "program": "dft", "known_error": "In our tests on 74 crystals, 83 quadrupole couplings of various elements lay typically 10% from the measured ones, and within 25% four times in five, though small ones can be far off."}, "notes": ["The gradients are for atoms at rest. Vzz is the tensor's principal value of largest size. A coupling is the size of eQVzz/h, for the isotope's tabulated quadrupole moment Q (Stone, IAEA, INDC(NDS)-0833, 2021).", "Spin–orbit coupling is left out, which can move the gradients at and beside Hf. In our tests it moved some heavy elements' by next to nothing, and Bi's in Bi₂Se₃ by over half.", "The remaining notes are on the crystal's structure and ground state.", "The gap of a halide in r²SCAN+rVV10 is typically 25 to 35% too narrow, by our tests.", "With spin–orbit coupling a gap in r²SCAN+rVV10 is usually too narrow, so it needn't be nearer the real one than the gap without."], "caution": "Some of these results are doubtful; see the notes after them.", "structure": {"cell": {"a": 7.139, "c": 9.15}, "sites": [["Rb", "4d", 0, 0.5, 0.25], ["Hf", "2a", 0, 0, 0], ["Br", "4e", 0, 0, 0.2904], ["F", "8i", 0.2776, 0, 0]], "relaxed_in": "r²SCAN+rVV10", "starting_structure": "a calculated one, made by putting other elements into a structure from the Materials Project or the Crystallography Open Database and relaxing it with the learned potential PET-OMat"}, "values": {"sites": {"Rb": {"Vzz_1e21_V_per_m2": -5.67, "asymmetry": 0.0, "isotope": "87Rb", "quadrupole_coupling_size_MHz": 18.3, "highest_NQR_line_MHz": 9.16}, "Hf": {"Vzz_1e21_V_per_m2": 47.1, "asymmetry": 0.0, "isotope": "177Hf", "quadrupole_coupling_size_MHz": 3841, "highest_NQR_line_MHz": 823}, "Br": {"Vzz_1e21_V_per_m2": 12.4, "asymmetry": 0.0, "Vzz_axis": "along c (towards a neighbouring Hf)", "isotope": "79Br", "quadrupole_coupling_size_MHz": 92.3, "highest_NQR_line_MHz": 46.2}, "F": {"Vzz_1e21_V_per_m2": -2.08, "asymmetry": 0.88}}}, "ground_state": {"method": "r²SCAN+rVV10", "program": "dft", "energy_above_hull_meV_per_atom": 61, "magnetic_order": "none"}, "notes_on_the_results": {"notes": ["By Löwdin's projections, Br's p orbital along the axis of Vzz holds 1.75 electrons, and the two across it 1.89 each on average. These counts move charge from anions to cations, so they compare only between sites with like neighbours, and to about 0.03 electron. In our tests an imbalance of under 0.2 electron followed the gradient poorly.", "Where the asymmetry is near 1, Vzz's sign and axis say little."]}, "run_times": {"this_property": ["r²SCAN+rVV10 single point with electric field gradients (9 atoms, 192 k-points): 10 s on 4 vCPUs (AMD EPYC).", "r²SCAN+rVV10 single point (9 atoms, 192 k-points): 14 s on 4 vCPUs (AMD EPYC).", "Together these used 96 vCPU-seconds."]}}